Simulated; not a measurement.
{"formula": "Ba2Fe5Ge4", "space_group": "P-1", "property": "altermagnetism and spin splitting", "method": {"name": "r²SCAN", "program": "dft", "known_error": "Its classing of a given order agreed with a second analysis for all 137 antiferromagnets in our tests, so it is as sure as the calculated order and structure."}, "notes": ["These values belong to the calculated collinear order, which may well not be the real one, and another order would have others.", "In the calculated order, spins are parallel out to 2.57 Å, and opposed in all of the Fe1–Fe3 pairs at 2.75 Å and in none of the Fe2–Fe2 pairs at 2.78 Å. An element's sites are numbered as they come in the structure. The real crystal's pattern can be another.", "The remaining notes are on the crystal's structure and ground state.", "r²SCAN puts the magnetic metals Cr, Fe and Co too low in energy beside many of their compounds, so one that has been made can seem unstable, most of all where that element is among its competing phases.", "r²SCAN can give a metal moments that are too large, or that the real one lacks, and can choose the wrong order."], "caution": "The crystal's structure or ground state is in some doubt; see the notes after the results.", "values": {"is_altermagnet": false, "largest_spin_moment_within_a_sphere_μB": 2.86}, "structure": {"cell": {"a": 4.041, "b": 6.598, "c": 9.143, "alpha": 78.97, "beta": 78.81, "gamma": 73.27}, "sites": [["Ba", "2i", 0.3277, 0.7151, 0.6324], ["Fe", "1a", 0, 0, 0], ["Fe", "2i", 0.1836, 0.6136, 0.0709], ["Fe", "2i", 0.4659, 0.8475, 0.1761], ["Ge", "2i", 0.0497, 0.2464, 0.6857], ["Ge", "2i", 0.3331, 0.23, 0.0813]], "relaxed_in": "r²SCAN", "starting_structure": "a guess, made by putting other elements into another crystal's structure, and relaxing or resizing it with learned potentials"}, "ground_state": {"method": "r²SCAN", "program": "dft", "energy_above_hull_meV_per_atom": 112, "magnetic_order": "antiferromagnetic"}, "notes_on_the_results": {"notes": ["It isn't an altermagnet, since a translation takes one spin's atoms to the other's, which makes the two spins' bands the same at every k-point. None of the orders that were searched is one.", "The remaining notes are on the crystal's structure and ground state.", "The crystal's relaxation began in space group C2/m with 11 atoms in the primitive cell, and didn't keep that symmetry.", "Against the structure on which the magnetic orders were first compared, the lowest one's relaxation strains the crystal by up to 2.5% and shifts atoms by up to 0.12 Å."]}}